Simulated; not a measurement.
{"formula": "Na2UO4", "space_group": "Pbam", "property": "pair of antisites", "of": {"defect": "Na and U on each other's sites", "charge": 0}, "method": {"name": "r²SCAN supercell, relaxed in a fixed cell", "program": "dft", "known_error": "It wasn't checked against measurement; in our tests larger cells changed it by up to 0.52 eV, and may change it by more where the two atoms aren't neighbours or leave their sites."}, "notes": ["Two nearby atoms of unlike elements, from among Na and U, were exchanged in a supercell of 84 atoms that repeats every 11.2 Å, and all atoms were relaxed in the fixed cell.", "Only the neutral defect was calculated, though in a crystal with a gap a charged one may cost less.", "The values leave out spin–orbit coupling.", "The remaining notes are on the crystal's structure and ground state.", "Where empty 5f levels set the gap, that in r²SCAN can be far narrower than a hybrid functional's, and we haven't tested it against measurement.", "With spin–orbit coupling a gap in r²SCAN is usually too narrow, so it needn't be nearer the real one than the gap without."], "caution": "Some of these results are doubtful; see the notes after them.", "structure": {"cell": {"a": 5.686, "b": 9.694, "c": 3.51}, "sites": [["Na", "4g", 0.0582, 0.3158, 0], ["U", "2b", 0, 0, 0.5], ["O", "4g", 0.211, 0.0543, 0], ["O", "4h", 0.1459, 0.8216, 0.5]], "relaxed_in": "r²SCAN", "starting_structure": "a calculated one from the Materials Project"}, "values": {"energy_to_exchange_two_nearby_atoms_eV": 3.99}, "ground_state": {"method": "r²SCAN", "program": "dft", "energy_above_hull_meV_per_atom": 0, "magnetic_order": "none"}, "notes_on_the_results": {"notes": ["Those differ slightly, which adds to the error of any difference between the runs, and can by itself fail a check.", "The cheapest pair is Na–U (3.55 Å), whose exchange takes 3.99 eV.", "The mean distance to the atoms that were nearest to each site goes from 2.44 to 2.17 Å with U on Na's site (5 O, which end at 1.89 to 2.34 Å) and from 1.92 to 2.74 Å with Na on U's site (2 O, which end at 2.33 to 3.16 Å). Those atoms are each site's nearest before the swap, and needn't be so afterwards. The distances that shorten by 0.4 Å or more, to under 3.6 Å, are 1 O–U from 2.43 to 1.89 Å, 1 O–U from 3.71 to 2.03 Å, 1 O–U from 2.49 to 2.05 Å, 1 O–U from 2.66 to 2.14 Å, 3 O–O from 3.21 to 2.60 Å, 3 O–O from 3.21 to 2.76 Å and 3 more, which may include new bonds. In all, 2 O move by 0.7 to 1.3 Å.", "The crystal's gap in r²SCAN is 2.13 eV, and the swap leaves 2.0 electrons in it, about 0.4 eV above the valence band, and 4.0 empty states in it, about 1.8 eV above the valence band. Further empty levels lie down to about 0.3 eV under the conduction band, and further filled levels lie up to about 0.1 eV above the valence band.", "A learned potential (PET-OMat) gave DFT its first guesses, and found no other low minimum by pushing the atoms around this pair, leaving aside any in which it goes back. Also relaxed: Na–U (3.54 Å), 0.35 eV higher. A further pair was relaxed only with that potential, which puts Na–U (4.04 Å) higher, though it can misrank them."]}, "run_times": {"this_property": ["The learned potential PET-OMat, relaxations of a supercell with an antisite pair, 2 runs (84 atoms): 63 s (1 defect position) and 1.8 min (2 defect positions) on 16 vCPUs (AMD EPYC).", "r²SCAN relaxation in a fixed cell, 3 runs (84 atoms, 4 k-points): from 22 s (2 steps) to 54 s (6 steps) on 16 vCPUs (Intel Xeon), summing to 2.1 min.", "r²SCAN single point, 3 runs (84 atoms): from 40 s (4 k-points, spin-polarised) to 94 s (16 k-points) on 16 vCPUs (Intel Xeon), summing to 3.6 min.", "r²SCAN single point, 2 runs (14 atoms): 7 s (24 k-points) and 11 s (96 k-points) on 4 vCPUs (AMD EPYC).", "r²SCAN single point, 2 runs (84 atoms, 4 k-points, spin-polarised): 13 to 19 min each on 16 vCPUs (Intel Xeon).", "r²SCAN single point, 3 runs (84 atoms): from 16 min (4 k-points, spin-polarised) to 21 min (16 k-points) on 4 vCPUs (Intel Xeon), summing to 56 min.", "r²SCAN relaxation in a fixed cell, 2 runs (84 atoms, 4 k-points): 17 min (6 steps) and 18 min (9 steps) on 4 vCPUs (Intel Xeon).", "Together these used 17 vCPU-hours.", "Its runs, timed or not, include those on the perfect crystal."]}}